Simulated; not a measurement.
{"formula": "SrCa5S6", "space_group": "C2/m", "property": "point defect", "of": {"defect": "La on Ca's site", "site": ["Ca", "4g", 0, 0.3331, 0]}, "method": {"name": "HSE06 supercell at one k-point, with the atoms held where r²SCAN left them after a search in PBEsol, and corrected for its size", "program": "VASP 6.6.1, with our DFT code for the band gap and the permittivities, and pydefect 0.10.1 for the correction"}, "notes": ["Charges from +1 to −3 were calculated, in a supercell of 48 atoms whose images lie 10.8 Å apart. There, at one mean-value k-point, away from Γ, VASP relaxed 22 defect structures with PBEsol, and then, with r²SCAN, the best at each charge that the defect held. A relaxation stops, often at its first step in the second functional, once it is predicted to gain under 4 meV more in the first or 8 meV in the second, and that gain is counted. One that runs out of steps may have up to 50 meV left. The size correction (after Kumagai and Oba) uses a static permittivity of 11.0. Of three sites it is on the one that is lowest at a charge of +1, by 0.00 and 0.01 eV in PBEsol. Its other charges were started only there, and on another site its levels may differ.", "Only the nearest neighbours are listed, so longer bonds may be left out.", "The remaining notes are on the crystal's structure and ground state.", "The gap in r²SCAN is typically 20 to 30% too narrow, by our tests."], "caution": "Some of these results are doubtful; see the notes after them.", "structure": {"cell": {"a": 7.053, "b": 12.215, "c": 7.05, "beta": 109.49}, "sites": [["Sr", "2a", 0, 0, 0], ["Ca", "2d", 0, 0.5, 0.5], ["Ca", "4g", 0, 0.3331, 0], ["Ca", "4h", 0, 0.1664, 0.5], ["S", "4i", 0.2561, 0, 0.7447], ["S", "8j", 0.2446, 0.3294, 0.746]], "relaxed_in": "r²SCAN", "starting_structure": "a calculated one from the Alexandria database"}, "values": {"host_band_gap_eV": 3.42, "stable_charges": [1, 0], "further_charges_may_be_stable": true, "transition_levels": [{"charges": "+1/0", "above_valence_band_eV": null, "below_conduction_band_eV": null}]}, "ground_state": {"method": "r²SCAN", "program": "our DFT code", "energy_above_hull_meV_per_atom": 10, "magnetic_order": "none"}, "notes_on_the_results": {"notes": ["VASP then ran HSE06 on three of the defect's structures and on the perfect cell, with the atoms held. Those are the states that were stable in r²SCAN or might become so, with any other spin that lay lowest in PBEsol but that neither of the two could hold, and the hybrid hasn't tested any other charge. The valence-band top is the perfect cell's highest level, moved by r²SCAN's step from its k-point to the true top, and the gap of 3.4 eV is HSE06's by our DFT code.", "A carrier is widely spread in the hybrid. In so small a cell its exchange with itself and the size correction then make its level too deep, so that isn't settled.", "As the Fermi level rises through the gap, the defect's charge goes from +1 to 0. (+1/0) isn't settled, and came out 3.32 eV above the valence-band top and 0.11 eV below the conduction-band bottom. No negative state was found to be stable in the gap (though the crossing (0/−1) lies only 0.25 eV inside the conduction band).", "Counting from the valence-band top, the study from r²SCAN's energies, in the same gap, has (+1/0) shallow, about 0.048 eV from the conduction-band bottom by a hydrogen-like model.", "At a charge of +1, it has 6 S at 2.89 Å, where Ca had 6 S at 2.87 Å. At a charge of 0, with one unpaired electron and 36% of the atoms' spin on one La, it has 6 S at 2.90 to 2.92 Å, where Ca had 6 S at 2.87 Å.", "At a charge of 0 a carrier has a wide orbital, which in so small a cell gains up to 0.11 eV too much by exchange with itself, so it may be bound that much less.", "Where La has a partly filled d or f shell, its levels are less sure, since its structures and spins come from semilocal functionals, and a hybrid too can misplace such a shell. At a charge of −1 the extra electrons spread widely from each of the search's usual starting structures that settled in PBEsol, whose conduction band lies too low. So four distorted starting structures were relaxed again at a k-point where that band lies 0.42 eV higher. None gave a settled structure with those electrons localised in the gap. A DX centre isn't ruled out.", "HSE06 often makes so wide a gap too narrow, by a few tenths of an eV or, in the widest, by over 2 eV, so levels may lie further from one edge or both than is given, and one just inside the true gap may be missed."], "on_the_method": {"known_error": "Twenty donors' levels were 0.13 eV from measured ones on average, but the eight deeper than 0.1 eV were 0.3 off and the worst 1.2."}}, "run_times": {"this_property": ["Our DFT code, r²SCAN single point (12 atoms, 36 k-points): 7 s on 4 vCPUs (AMD EPYC).", "Our DFT code, HSE06 single point with band energies (12 atoms, 36 k-points, bands at 1 k-point): 30 s on 16 vCPUs (AMD EPYC).", "Our DFT code, r²SCAN single point with band energies (12 atoms, 4×4×4 k-mesh, bands at 4 k-points): 8 s on 4 vCPUs (AMD EPYC).", "Our DFT code, r²SCAN DFPT Γ-point phonons, permittivity and Born charges with their ground state (12 atoms, 36 k-points, further k-points of its own for the field's response): 26 s on 16 vCPUs (AMD EPYC).", "pydefect, finite-size charge corrections, 28 runs: 2 to 4 s each on 4 vCPUs, summing to 71 s.", "Its runs, timed or not, include those on the perfect crystal, and the semilocal search for the defect's structures."]}}